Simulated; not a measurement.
{"formula": "Hf3MnPt12", "space_group": "P4/mmm", "property": "orbital make-up of the electronic states", "method": {"name": "r²SCAN, with Löwdin's projections of the states", "program": "our DFT code", "known_error": "In our tests on 61 crystals, our DFT code and VASP agreed within 0.05 eV on a centre and 1 point on a share nine times in ten, but another choice of orbitals often changes a share by 10 to 60% of itself, and typically moves a centre by 0.1 eV, or by 0.3 for an early metal's d and 0.7 for a metal's p."}, "notes": ["Our DFT code projects the states on free atoms' orbitals, made orthogonal by Löwdin's method, and our own script averages over energy, so counts and shares are approximate.", "A shell's centre is the mean energy of the middle 80% of its filled states, over all its element's atoms, and its marks are the means around their 10% and 90% points. Its count includes its share of the bonds, so a formally empty shell has one too.", "Energies are from the Fermi level, and states are counted down to −12 eV, or −17 for Hf 5d. A shell may have gaps between its marks, so its centre is a mean and needn't be a level. Weight in a distant band can pull a mark far out, and the centre too.", "Densities of states are of both spins, and are converged to about 5%, except beside narrow peaks and in dips. Those at the Fermi level are averaged over about 0.1 eV, so beside a steep edge they take in its tail.", "The rest of the states lies in shells that aren't named, such as most elements' outer s, or in no orbital, as between the atoms. Most metals' empty p shells aren't projected on, so their neighbours' counts and shares take in part of that weight.", "These states are calculated without spin–orbit coupling, which would split Hf 5d and Pt 5d.", "The remaining notes are on the crystal's structure and ground state.", "r²SCAN can give a metal moments that are too large, or that the real one lacks, and can choose the wrong order."], "caution": "The crystal's structure or ground state is in some doubt; see the notes after the results.", "values": {"filled_shells": {"Hf 5d": {"electrons_per_atom": 2.9, "centre_eV": -3.98, "lower_mark_eV": -6.6, "upper_mark_eV": -1.2}, "Mn 3d": {"electrons_per_atom": 5.4, "centre_eV": -2.91, "lower_mark_eV": -5.1, "upper_mark_eV": -1.1}, "Pt 5d": {"electrons_per_atom": 9.0, "centre_eV": -3.64, "lower_mark_eV": -6.0, "upper_mark_eV": -1.2}}, "states_at_the_fermi_level_per_eV_per_atom": 0.43, "mean_states_per_eV_per_atom_in_ranges_from_the_fermi_level": {"−1.5 to 0 eV": 0.75, "−0.3 to 0 eV": 0.54, "0 to 0.3 eV": 0.31, "0 to 1.5 eV": 0.24}, "shares_at_the_fermi_level_percent": {"Pt 5d": 80, "Hf 5d": 6, "Mn 3d": 3, "the rest": 11}, "states_at_the_fermi_level_per_eV_per_atom_of_its_element": {"Hf 5d": 0.14, "Mn 3d": 0.19, "Pt 5d": 0.45}}, "structure": {"cell": {"a": 3.99, "c": 15.904}, "sites": [["Hf", "1a", 0, 0, 0], ["Hf", "2g", 0, 0, 0.2558], ["Mn", "1b", 0, 0, 0.5], ["Pt", "1c", 0.5, 0.5, 0], ["Pt", "1d", 0.5, 0.5, 0.5], ["Pt", "2h", 0.5, 0.5, 0.2511], ["Pt", "4i", 0, 0.5, 0.1259], ["Pt", "4i", 0, 0.5, 0.3772]], "relaxed_in": "r²SCAN", "starting_structure": "a calculated one from the Alexandria database"}, "ground_state": {"method": "r²SCAN", "program": "our DFT code", "energy_above_hull_meV_per_atom": 0, "magnetic_order": "ferromagnetic", "kind_of_order_is_decided_in_this_method": false}, "notes_on_the_results": {"notes": ["Within 1.5 eV of the Fermi level the density of states, per eV and atom and averaged over about 0.1 eV, is highest (1.10) at the upper end of that range. Within 1.5 eV of the Fermi level it is lowest (0.044) at +0.75 eV.", "The remaining notes are on the crystal's structure and ground state.", "The magnetic order is undecided, since the lowest states are too close to rank with confidence."]}, "run_times": {"this_property": ["Our DFT code, r²SCAN single point with density of states (16 atoms, 243 k-points, 1,445-point k-mesh for the density of states, spin-polarised): 90 s on 16 vCPUs (AMD EPYC)."]}}